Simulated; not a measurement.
{"formula": "Pb4Ga4GeS12", "space_group": "P-42_1c", "property": "the band gap in LAK, TASK, mTASK or HLE17, semilocal stand-ins for a hybrid", "method": {"name": "a meta-GGA made for gaps, starting from the crystal as relaxed in r²SCAN", "program": "VASP 6.6.1", "settings": {"functional": "mTASK"}, "run_in": "mTASK", "in_general": "Each meta-GGA is self-consistent on the ground state's structure and magnetic order, without spin–orbit coupling. Against measured gaps, our mean signed errors for s–p semiconductors and for insulators over 4.5 eV were: TASK +0.1 and −0.5 eV, mTASK +0.4 and +0.5, LAK −0.2 and −2.4, HLE17 −0.3 and −1.7, and r²SCAN −0.6 and −2.5. All were low for oxides with empty d shells, and TASK averaged −0.7 in oxides and fluorides. VASP gives the levels, and our own scripts find the band edges. Any check in GPAW calls Libxc through a wrapper of our own for LAK and HLE17, and makes some of its PAW files afresh.", "caveats": ["With Tl, Pb or Bi, mTASK's gaps lay 1.0 eV over the measured ones on average in our six tests, partly for want of spin–orbit coupling."]}, "notes": ["With Tl, Pb or Bi, mTASK's gaps lay 1.0 eV over the measured ones on average in our six tests, partly for want of spin–orbit coupling."], "structure": {"cell": {"a": 12.782, "c": 6.21}, "sites": [["Pb", "8e", 0.0079, 0.3166, 0.4057], ["Ga", "8e", 0.148, 0.764, 0.957], ["Ge", "2a", 0, 0, 0], ["S", "8e", 0.019, 0.6406, 0.9652], ["S", "8e", 0.0923, 0.0966, 0.2294], ["S", "8e", 0.1898, 0.7943, 0.3092]], "relaxed_in": "r²SCAN", "starting_structure": "a measured one from the Crystallography Open Database"}, "values": {"band_gap_in_mTASK_in_eV": 3.74, "excess_of_the_least_direct_gap_over_the_band_gap_in_mTASK_in_eV": 0.16}, "notes_on_the_results": {"notes": ["Band gap in mTASK, by VASP, on the structure that r²SCAN gave: 3.74 eV, indirect, from M to A. The least direct gap is 3.89 eV, at A.", "Band gap in r²SCAN itself, by our DFT code in the ground state: 2.68 eV, indirect, from M to A."]}, "run_times": {"this_calculation": ["VASP, mTASK ground state and band-edge search (42 atoms, 12 k-points): 2.5 h on 16 vCPUs (Intel Xeon)."]}}